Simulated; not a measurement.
{"formula": "WBr2Cl2", "space_group": "C2/m", "property": "electric field gradients and quadrupole couplings", "method": {"name": "r²SCAN+U+rVV10 (U = 3 eV on W)", "program": "dft", "known_error": "In our tests on 74 crystals, none a known magnet or with a U, 83 quadrupole couplings lay typically 10% from the measured ones, but small ones can be far off, and in four salts with nearly degenerate d orbitals Fe's Mössbauer splittings were mostly 1.6 to 3 times too large."}, "notes": ["The gradients are for atoms at rest. Vzz is the tensor's principal value of largest size. A coupling is the size of eQVzz/h, for the isotope's tabulated quadrupole moment Q (Stone, IAEA, INDC(NDS)-0833, 2021).", "Spin–orbit coupling is left out, which can move the gradients at and beside W. In our tests it moved some heavy elements' by next to nothing, and Bi's in Bi₂Se₃ by over half.", "We haven't compared a gradient at W with measurement, so the known error doesn't cover it.", "The gradients are those of the magnetic state, whose order, uneven filling of the orbitals or slight distortion can give a site a gradient or an asymmetry that the structure's symmetry forbids. Where it makes a site's atoms differ, the largest is given. An NQR line leaves out the hyperfine field of that order, which would split it.", "The remaining notes are on the crystal's structure and ground state.", "The magnetic orders were compared without spin–orbit coupling, which is strong on W, and can change which is lowest.", "r²SCAN+U+rVV10 can choose the wrong magnetic order, or give one to a crystal that really has none.", "With a U, an order of the d orbitals can distort a crystal far more than it really does."], "caution": "Some of these results are doubtful; see the notes after them.", "values": {"sites": {"W": {"Vzz_1e21_V_per_m2": 33.5, "asymmetry": 0.69}, "Br": {"Vzz_1e21_V_per_m2": -32.6, "asymmetry": 0.25, "isotope": "79Br", "quadrupole_coupling_size_MHz": 243, "highest_NQR_line_MHz": 123}, "Cl": {"Vzz_1e21_V_per_m2": 10.3, "asymmetry": 0.99, "isotope": "35Cl", "quadrupole_coupling_size_MHz": 20.3, "highest_NQR_line_MHz": 11.7}}}, "structure": {"cell": {"a": 8.933, "b": 8.111, "c": 3.71, "beta": 91.45}, "sites": [["W", "2a", 0, 0, 0], ["Br", "4i", 0.2046, 0, 0.5044], ["Cl", "4g", 0, 0.2858, 0]], "relaxed_in": "r²SCAN+U+rVV10 (U = 3 eV on W)", "starting_structure": "a calculated one, made by putting other elements into a structure from the Materials Project or the Crystallography Open Database and relaxing it with the learned potential PET-OMat"}, "ground_state": {"method": "r²SCAN+U+rVV10", "program": "dft", "energy_above_hull_meV_per_atom": 23, "magnetic_order": "antiferromagnetic"}, "notes_on_the_results": {"notes": ["By Löwdin's projections, Cl's p orbital along the axis of Vzz holds 1.68 electrons, and the two across it 1.86 each on average. These counts move charge from anions to cations, so they compare only between sites with like neighbours, and to about 0.03 electron. In our tests an imbalance of under 0.2 electron followed the gradient poorly.", "Where the asymmetry is near 1, Vzz's sign and axis say little.", "The remaining notes are on the crystal's structure and ground state.", "The crystal's relaxation began in space group Immm with 10 atoms in the primitive cell, and didn't keep that symmetry.", "The electrons with a U may settle in several states, and this is the lowest that a search found in this cell.", "A U works against bonds between atoms of Mo or W, and favours moments in their place. In this crystal, atoms of Mo or W have moments, and their polyhedra share edges or faces. Not all such neighbours really bond. But if these do, their moments, their couplings and the gap may be false, and a form with shorter bonds may be more stable.", "The gap in r²SCAN+U+rVV10 may be too narrow, but a U on Mo or W can also open a gap in a crystal that is really a metal."]}, "run_times": {"this_property": ["r²SCAN+U+rVV10 single point with electric field gradients (10 atoms, 144 k-points, spin-polarised): 21 s on 16 vCPUs (AMD EPYC).", "r²SCAN+U+rVV10 single point (10 atoms, 144 k-points, spin-polarised): 45 s on 16 vCPUs (Intel Xeon).", "Together these used 18 vCPU-minutes."]}}